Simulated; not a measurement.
{"formula": "CuCr4TiSe8", "space_group": "F-43m", "property": "infrared spectrum", "method": {"name": "r²SCAN+U (U = 1 eV on Cr and 1.4 eV on Ti), from the harmonic vibrations at Γ and the Born charges, with those charges from Berry phases, and with the electronic permittivity in HSE06", "program": "dft", "known_error": "In our tests of r²SCAN on 200 measured infrared and Raman lines of 41 crystals, half of the frequencies were within 1.6% and nine in ten within 7%, soft ones worst, but no intensity was compared with a measurement; none of those tests was on a magnet or was in r²SCAN+U."}, "notes": ["By symmetry, the optical modes are 3A1 + 3E, seen in Raman spectra alone; 7T2, seen in both Raman and infrared spectra; and 3T1, seen in neither.", "Only a few kinds of bond are examined in naming a mode's motion, so it may also stretch others.", "The magnetic order has less symmetry than the atoms, and the modes are averaged over its domains, so any splitting that it causes is left out.", "The lines are at their harmonic, transverse frequencies. Stability away from Γ wasn't calculated. Intensities are areas, averaged over directions and for a mole of the formula as it's written. A relative one has the largest as 100, and is null where symmetry forbids the line. Only the main shares of the kinetic energy are given.", "HSE06, or a U, can also open a gap in a crystal that is really a metal, and an insulator's response then doesn't apply to it.", "The remaining notes are on the crystal's structure and ground state.", "Without a U, r²SCAN can turn an insulating sulfide or selenide with moments into a metal, as r²SCAN did GaV₄S₈ in our tests, though most such metals had no gap in HSE06 either.", "r²SCAN can give a metal moments that are too large, or that the real one lacks, and can choose the wrong order."], "caution": "Some of these results are doubtful; see the notes after them.", "structure": {"cell": {"a": 10.553}, "sites": [["Cu", "4a", 0, 0, 0], ["Cr", "16e", 0.6283, 0.6283, 0.6283], ["Ti", "4c", 0.25, 0.25, 0.25], ["Se", "16e", 0.384, 0.384, 0.384], ["Se", "16e", 0.867, 0.867, 0.867]], "relaxed_in": "r²SCAN", "starting_structure": "a calculated one from the Open Quantum Materials Database"}, "values": {"infrared_active_lines": 7, "strongest_line_cm-1": 252, "its_intensity_km_per_mol": 1707, "total_intensity_km_per_mol": 4350, "highest_polar_longitudinal_frequency_cm-1": 306, "lines": [{"frequency_cm-1": 92, "symmetry": "T1", "relative_intensity": null, "raman_active": false, "kinetic_energy": "Se 74%, Cr 26%"}, {"frequency_cm-1": 95, "symmetry": "T2", "relative_intensity": 6, "raman_active": true, "kinetic_energy": "Se 45%, Cu 40%"}, {"frequency_cm-1": 104, "symmetry": "T2", "relative_intensity": 1, "raman_active": true, "kinetic_energy": "Se 51%, Ti 23%, Cu 23%"}, {"frequency_cm-1": 135, "symmetry": "T1", "relative_intensity": null, "raman_active": false, "kinetic_energy": "Se 99%"}, {"frequency_cm-1": 140, "symmetry": "E", "relative_intensity": null, "raman_active": true, "kinetic_energy": "Se 92%"}, {"frequency_cm-1": 146, "symmetry": "E", "relative_intensity": null, "raman_active": true, "kinetic_energy": "Se 85%, Cr 15%"}, {"frequency_cm-1": 157, "symmetry": "T2", "relative_intensity": 9, "raman_active": true, "kinetic_energy": "Se 81%, Cu 15%"}, {"frequency_cm-1": 179, "symmetry": "T2", "relative_intensity": 3, "raman_active": true, "kinetic_energy": "Se 77%", "motion": "stretches Cu–Se"}, {"frequency_cm-1": 202, "symmetry": "A1", "relative_intensity": null, "raman_active": true, "kinetic_energy": "Se 91%"}, {"frequency_cm-1": 223, "symmetry": "A1", "relative_intensity": null, "raman_active": true, "kinetic_energy": "Se 100%"}, {"frequency_cm-1": 233, "symmetry": "E", "relative_intensity": null, "raman_active": true, "kinetic_energy": "Cr 77%, Se 23%"}, {"frequency_cm-1": 237, "symmetry": "T1", "relative_intensity": null, "raman_active": false, "kinetic_energy": "Cr 73%, Se 27%"}, {"frequency_cm-1": 252, "symmetry": "T2", "relative_intensity": 100, "raman_active": true, "kinetic_energy": "Cr 75%, Se 24%"}, {"frequency_cm-1": 276, "symmetry": "T2", "relative_intensity": 75, "raman_active": true, "kinetic_energy": "Cr 50%, Se 35%"}, {"frequency_cm-1": 283, "symmetry": "T2", "relative_intensity": 60, "raman_active": true, "kinetic_energy": "Ti 51%, Cr 30%, Se 20%", "motion": "stretches Ti–Se"}, {"frequency_cm-1": 283, "symmetry": "A1", "relative_intensity": null, "raman_active": true, "kinetic_energy": "Cr 91%"}]}, "ground_state": {"method": "r²SCAN", "program": "dft", "energy_above_hull_meV_per_atom": 33, "magnetic_order": "ferromagnetic"}, "notes_on_the_results": {"notes": ["Those differ slightly, which adds to the error of any difference between the runs, and can by itself fail a check.", "In r²SCAN the gap is under 0.3 eV, so the crystal was relaxed again in r²SCAN+U, with a U of 1 eV on Cr and 1.4 eV on Ti. These results are for that crystal, and the structure that is given is the one from which it began. The new cell is 1.4% larger, and its gap on the k-mesh is 0.50 eV. The DFT code puts the error of ε∞ from its k-points at 0.25, or 2.1% of its mean, which is within the 5% that we allow. In our tests HSE06's electronic permittivity was 5% below the measured one in MnO, and 7 to 25% below PBEsol+U's in four oxides.", "The Born charges, as means over directions and each element's atoms, are 0.72 for Cu, 2.34 for Cr, 5.15 for Ti and −1.91 for Se. A line's dipole needn't follow from the mean Born charges, since their principal values run from 1.81 to 3.41 for Cr and from −3.53 to −0.71 for Se. A flat surface's strongest phonon polariton, at which the permittivity is −1, lies at 304 cm⁻¹, and most of its motion is that of lines of higher frequency than the one at 252 cm⁻¹.", "The crystal has no gap in r²SCAN, and a separate run found one of 0.85 eV in HSE06. That gap is from a start with the d or f orbitals filled another way, which ends 22 meV per atom below the usual start, with no atom moved. A run from such a start needn't keep the magnetic order.", "The remaining notes are on the crystal's structure and ground state.", "The Ti ions lie on a symmetry axis and, by a rough count from the net moment, may have their d level partly filled, and no run started from a Jahn–Teller distortion that alternates from ion to ion. So r²SCAN could have missed a gap that needs such a distortion, or an order of the orbitals or charges.", "The ground state's Fermi level lies about 0.3 eV above a gap of about 0.4 eV, with 1 electron between them for every 14 atoms."]}, "run_times": {"this_property": ["r²SCAN+U single point, 3 runs (14 atoms, 3×3×3 k-mesh, spin-polarised): 68 s to 2.1 min each on 4 vCPUs (Intel Xeon), summing to 5.2 min.", "r²SCAN+U search for the lowest filling of the orbitals, 2 runs (14 atoms, 2×2×2 k-mesh, spin-polarised, light settings): 29 s to 3.6 min each on 4 vCPUs (Intel Xeon).", "r²SCAN+U single point, 10 runs (14 atoms, spin-polarised): from 16 s (16 k-points, light settings) to 95 s (128 k-points) on 4 vCPUs (Intel Xeon), summing to 5.8 min.", "r²SCAN+U relaxation, 3 runs (14 atoms, spin-polarised): from 26 s (5×5×5 k-mesh, 2 steps) to 60 s (4×4×4 k-mesh, 6 steps) on 16 vCPUs (Intel Xeon), summing to 1.9 min.", "r²SCAN+U single point with band energies, 3 runs (14 atoms, 5×5×5 k-mesh, spin-polarised): from 36 s (bands at 30 k-points) to 44 s (bands at 61 k-points) on 16 vCPUs (Intel Xeon), summing to 2.0 min.", "r²SCAN+U finite-difference Γ-point phonons with their ground state (14 atoms, 5×5×5 k-mesh, spin-polarised): 9.3 min on 16 vCPUs (Intel Xeon).", "r²SCAN+U single point with Berry-phase polarisation (14 atoms, 5×5×5 k-mesh, spin-polarised): 78 s on 4 vCPUs (Intel Xeon).", "r²SCAN+U single point with Berry-phase polarisation, 16 runs (14 atoms, 5×5×5 k-mesh, spin-polarised): 46 s to 2.4 min each on 16 vCPUs (Intel Xeon), summing to 20 min.", "HSE06 single point (14 atoms, 3×3×3 k-mesh, spin-polarised): 3.9 min on 16 vCPUs (Intel Xeon).", "HSE06 DFPT permittivity and Born charges with their ground state (14 atoms, 3×3×3 k-mesh, 6×6×6 k-mesh for the field's response in a reduced basis, 2×2×2 k-mesh for the exact exchange in that response, spin-polarised): 60 min on 32 vCPUs (Intel Xeon).", "Together these used 43 vCPU-hours."]}}